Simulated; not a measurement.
{"formula": "Zr4CSe5", "space_group": "C2/m", "property": "orbital make-up of the electronic states", "method": {"name": "r²SCAN, with Löwdin's projections of the states", "program": "our DFT code", "known_error": "In our tests on 61 crystals, our DFT code and VASP agreed within 0.05 eV on a centre and 1 point on a share nine times in ten, but another choice of orbitals often changes a share by 10 to 60% of itself, and typically moves a centre by 0.1 eV, or by 0.3 for an early metal's d and 0.7 for a metal's p."}, "notes": ["Our DFT code projects the states on free atoms' orbitals, made orthogonal by Löwdin's method, and our own script averages over energy, so counts and shares are approximate.", "A shell's centre is the mean energy of the middle 80% of its filled states, over all its element's atoms, and its marks are the means around their 10% and 90% points. Its count includes its share of the bonds, so a formally empty shell has one too.", "Energies are from the Fermi level, and states are counted down to −17 eV. A shell may have gaps between its marks, so its centre is a mean and needn't be a level. Weight in a distant band can pull a mark far out, and the centre too.", "Densities of states are of both spins, and are converged to about 5%, except beside narrow peaks and in dips. Those at the Fermi level are averaged over about 0.1 eV, so beside a steep edge they take in its tail.", "The rest of the states lies in shells that aren't named, such as most elements' outer s, or in no orbital, as between the atoms. Most metals' empty p shells aren't projected on, so their neighbours' counts and shares take in part of that weight.", "These states are calculated without spin–orbit coupling, which would split Se 4p."], "structure": {"cell": {"a": 16.272, "b": 3.637, "c": 7.445, "beta": 102.38}, "sites": [["Zr", "4i", 0.1474, 0, 0.073], ["Zr", "4i", 0.4993, 0, 0.2192], ["C", "2a", 0, 0, 0], ["Se", "2c", 0, 0, 0.5], ["Se", "4i", 0.33, 0, 0.1794], ["Se", "4i", 0.335, 0, 0.6639]], "relaxed_in": "r²SCAN", "starting_structure": "a calculated one from the Alexandria database"}, "values": {"filled_shells": {"Zr 4d": {"electrons_per_atom": 2.8, "centre_eV": null, "lower_mark_eV": null, "upper_mark_eV": -0.7}, "C 2p": {"electrons_per_atom": 3.4, "centre_eV": -3.21, "lower_mark_eV": -4.7, "upper_mark_eV": -2.3}, "Se 4p": {"electrons_per_atom": 4.5, "centre_eV": -3.08, "lower_mark_eV": -4.8, "upper_mark_eV": -1.3}}, "states_at_the_fermi_level_per_eV_per_atom": 0.35, "mean_states_per_eV_per_atom_in_ranges_from_the_fermi_level": {"−1.5 to 0 eV": 0.34, "−0.3 to 0 eV": 0.31, "0 to 0.3 eV": 0.32, "0 to 1.5 eV": 0.28}, "shares_at_the_fermi_level_percent": {"Zr 4d": 73, "Se 4p": 23, "C 2p": 1, "the rest": 3}, "states_at_the_fermi_level_per_eV_per_atom_of_its_element": {"Zr 4d": 0.63, "C 2p": 0.052, "Se 4p": 0.16}}, "ground_state": {"method": "r²SCAN", "program": "our DFT code", "energy_above_hull_meV_per_atom": 60, "magnetic_order": "none"}, "notes_on_the_results": {"notes": ["Part of Zr 4d lies far down, among the s bands, which pull its lower mark down to −8.8 eV, and can pull its centre too, which comes out at −3.21 eV, so neither is given as a value.", "Within 1.5 eV of the Fermi level the density of states, per eV and atom and averaged over about 0.1 eV, is highest (0.50) at −1.40 eV. Within 1.5 eV of the Fermi level it is lowest (0.21) at −0.60 eV."]}, "run_times": {"this_property": ["Our DFT code, r²SCAN single point with density of states (10 atoms, 500 k-points, 3,249-point k-mesh for the density of states): 86 s on 16 vCPUs (AMD EPYC)."]}}